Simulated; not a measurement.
{"formula": "La5Ga4Al", "space_group": "P4/mmm", "property": "orbital make-up of the electronic states", "method": {"name": "r²SCAN, with Löwdin's projections of the states", "program": "our DFT code", "known_error": "In our tests on 61 crystals, our DFT code and VASP agreed within 0.05 eV on a centre and 1 point on a share nine times in ten, but another choice of orbitals often changes a share by 10 to 60% of itself, and typically moves a centre by 0.1 eV, or by 0.3 for an early metal's d and 0.7 for a metal's p."}, "notes": ["Our DFT code projects the states on free atoms' orbitals, made orthogonal by Löwdin's method, and our own script averages over energy, so counts and shares are approximate.", "A shell's centre is the mean energy of the middle 80% of its filled states, over all its element's atoms, and its marks are the means around their 10% and 90% points. Its count includes its share of the bonds, so a formally empty shell has one too.", "Energies are from the Fermi level, and states are counted down to −12 eV, or −17 for La 5d, Ga 4s, Ga 4p and Al 3p. A shell may have gaps between its marks, so its centre is a mean and needn't be a level. Weight in a distant band can pull a mark far out, and the centre too.", "Densities of states are of both spins, and are converged to about 5%, except beside narrow peaks and in dips. Those at the Fermi level are averaged over about 0.1 eV, so beside a steep edge they take in its tail.", "The rest of the states lies in shells that aren't named, such as most elements' outer s, or in no orbital, as between the atoms. Most metals' empty p shells aren't projected on, so their neighbours' counts and shares take in part of that weight.", "The d shell of La is wide enough to take in part of the neighbours' states, so its weight in the filled states and at the Fermi level can be too high.", "The f shell of La is empty in the free atom, so its count is mixed in from other states, and its weight in the filled states and at the Fermi level depends much on the projection."], "structure": {"cell": {"a": 3.776, "c": 18.931}, "sites": [["La", "1a", 0, 0, 0], ["La", "2g", 0, 0, 0.1989], ["La", "2g", 0, 0, 0.3976], ["Ga", "2h", 0.5, 0.5, 0.0994], ["Ga", "2h", 0.5, 0.5, 0.2985], ["Al", "1d", 0.5, 0.5, 0.5]], "relaxed_in": "r²SCAN", "starting_structure": "a calculated one from the Alexandria database"}, "values": {"filled_shells": {"La 5d": {"electrons_per_atom": 2.2, "centre_eV": -1.88, "lower_mark_eV": -5.7, "upper_mark_eV": -0.3}, "La 4f": {"electrons_per_atom": 0.2, "centre_eV": -0.98, "lower_mark_eV": -3.5, "upper_mark_eV": -0.2}, "Ga 4s": {"electrons_per_atom": 1.2, "centre_eV": -5.86, "lower_mark_eV": -6.6, "upper_mark_eV": -4.2}, "Ga 4p": {"electrons_per_atom": 1.9, "centre_eV": -1.41, "lower_mark_eV": -3.3, "upper_mark_eV": -0.3}, "Al 3p": {"electrons_per_atom": 1.9, "centre_eV": -1.43, "lower_mark_eV": -3.4, "upper_mark_eV": -0.4}}, "states_at_the_fermi_level_per_eV_per_atom": 0.39, "mean_states_per_eV_per_atom_in_ranges_from_the_fermi_level": {"−1.5 to 0 eV": 0.77, "−0.3 to 0 eV": 0.71, "0 to 0.3 eV": 0.3, "0 to 1.5 eV": 1.05}, "shares_at_the_fermi_level_percent": {"La 5d": 58, "Ga 4p": 23, "La 4f": 7, "Al 3p": 5, "Ga 4s": 3, "the rest": 4}, "states_at_the_fermi_level_per_eV_per_atom_of_its_element": {"La 5d": 0.45, "La 4f": 0.057, "Ga 4s": 0.03, "Ga 4p": 0.22, "Al 3p": 0.18}}, "ground_state": {"method": "r²SCAN", "program": "our DFT code", "energy_above_hull_meV_per_atom": 72, "magnetic_order": "none"}, "notes_on_the_results": {"notes": ["Within 1.5 eV of the Fermi level the density of states, per eV and atom and averaged over about 0.1 eV, is highest (2.08) at +1.00 eV. Within 1.5 eV of the Fermi level it is lowest (0.27) at +0.30 eV."]}, "run_times": {"this_property": ["Our DFT code, r²SCAN single point with density of states (10 atoms, 300 k-points, 1,156-point k-mesh for the density of states): 23 s on 16 vCPUs (AMD EPYC)."]}}